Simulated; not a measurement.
{"formula": "SrIr3Si7", "space_group": "R-3c", "property": "Bader charges", "method": {"name": "r²SCAN, with Bader's analysis of the density", "program": "our DFT code", "known_error": "In our tests on over 100 crystals, our DFT code's and VASP's mean charges of an element differed by 0.01 e in the median, and by about 0.3 e at most, in perchlorates, where our DFT code's match a calculation with all the electrons."}, "notes": ["Sites are numbered by element in the order of the structure's list, and are given only where an element's atoms differ by 0.05 e or more.", "A Bader charge is not an oxidation state: in a salt it's usually smaller, and in an alloy it also counts how the atoms share the space.", "Our own script averages the atoms' charges, and gives any maximum of the density on a bond between two like atoms of a non-metal or metalloid to those atoms.", "Electrons between the atoms, as in an electride, count as an atom's unless the density has a maximum there.", "The values leave out spin–orbit coupling."], "structure": {"cell": {"a": 7.666, "c": 20.2}, "sites": [["Sr", "6b", 0, 0, 0], ["Ir", "18e", 0.3186, 0, 0.25], ["Si", "6a", 0, 0, 0.25], ["Si", "36f", 0.0124, 0.1998, 0.1379]], "relaxed_in": "r²SCAN", "starting_structure": "a calculated one from the Alexandria database"}, "values": {"mean_charges_e": {"Sr": 1.33, "Ir": -1.62, "Si": 0.5}, "charges_of_unlike_sites_e": {"Si1": 0.8, "Si2": 0.45}, "mean_basin_volumes_Å3": {"Sr": 14.8, "Ir": 21.8, "Si": 13.0}}, "ground_state": {"method": "r²SCAN", "program": "our DFT code", "energy_above_hull_meV_per_atom": 12, "magnetic_order": "none"}, "run_times": {"this_property": ["Our DFT code, r²SCAN single point with Bader charges (22 atoms, 320 k-points): 28 s on 16 vCPUs (AMD EPYC)."]}}